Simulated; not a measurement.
{"formula": "Hf4AuC2N", "space_group": "R-3m", "property": "orbital make-up of the electronic states", "method": {"name": "r²SCAN, with Löwdin's projections of the states", "program": "our DFT code", "known_error": "In our tests on 61 crystals, our DFT code and VASP agreed within 0.05 eV on a centre and 1 point on a share nine times in ten, but another choice of orbitals often changes a share by 10 to 60% of itself, and typically moves a centre by 0.1 eV, or by 0.3 for an early metal's d and 0.7 for a metal's p."}, "notes": ["Our DFT code projects the states on free atoms' orbitals, made orthogonal by Löwdin's method, and our own script averages over energy, so counts and shares are approximate.", "A shell's centre is the mean energy of the middle 80% of its filled states, over all its element's atoms, and its marks are the means around their 10% and 90% points. Its count includes its share of the bonds, so a formally empty shell has one too.", "What a shell has below the lowest energy that is counted, as in the 2s bands of N, O and F, is left out, so its count can be short.", "Energies are from the Fermi level, and states are counted down to −12 eV. A shell may have gaps between its marks, so its centre is a mean and needn't be a level. Weight in a distant band can pull a mark far out, and the centre too.", "Densities of states are of both spins, and are converged to about 5%, except beside narrow peaks and in dips. Those at the Fermi level are averaged over about 0.1 eV, so beside a steep edge they take in its tail.", "The rest of the states lies in shells that aren't named, such as most elements' outer s, or in no orbital, as between the atoms. Most metals' empty p shells aren't projected on, so their neighbours' counts and shares take in part of that weight.", "These states are calculated without spin–orbit coupling, which would split Au 5d and Hf 5d."], "values": {"filled_shells": {"Hf 5d": {"electrons_per_atom": 2.7, "centre_eV": -3.55, "lower_mark_eV": -7.9, "upper_mark_eV": -0.5}, "Au 5d": {"electrons_per_atom": 9.5, "centre_eV": -4.8, "lower_mark_eV": -5.8, "upper_mark_eV": -3.3}, "C 2p": {"electrons_per_atom": 3.4, "centre_eV": -3.62, "lower_mark_eV": -5.6, "upper_mark_eV": -2.3}, "N 2p": {"electrons_per_atom": 4.2, "centre_eV": -5.0, "lower_mark_eV": -6.5, "upper_mark_eV": -2.9}}, "states_at_the_fermi_level_per_eV_per_atom": 0.38, "mean_states_per_eV_per_atom_in_ranges_from_the_fermi_level": {"−1.5 to 0 eV": 0.33, "−0.3 to 0 eV": 0.38, "0 to 0.3 eV": 0.32, "0 to 1.5 eV": 0.3}, "shares_at_the_fermi_level_percent": {"Hf 5d": 75, "C 2p": 6, "Au 5d": 5, "N 2p": 5, "the rest": 9}, "states_at_the_fermi_level_per_eV_per_atom_of_its_element": {"Hf 5d": 0.58, "Au 5d": 0.16, "C 2p": 0.095, "N 2p": 0.16}}, "structure": {"cell": {"a": 3.263, "c": 36.946}, "sites": [["Hf", "6c", 0, 0, 0.1303], ["Hf", "6c", 0, 0, 0.3938], ["Au", "3a", 0, 0, 0], ["C", "6c", 0, 0, 0.2386], ["N", "3b", 0, 0, 0.5]], "relaxed_in": "r²SCAN", "starting_structure": "a calculated one, made by putting other elements into a structure from the Materials Project or the Crystallography Open Database and relaxing it with the learned potential PET-OMat"}, "ground_state": {"method": "r²SCAN", "program": "our DFT code", "energy_above_hull_meV_per_atom": 37, "magnetic_order": "none"}, "notes_on_the_results": {"notes": ["Within 1.5 eV of the Fermi level the density of states, per eV and atom and averaged over about 0.1 eV, is highest (0.44) at −0.45 eV. It stays above half of that from −1.13 to +0.97 eV. Within 1.5 eV of the Fermi level it is lowest (0.19) at −1.20 eV."]}, "run_times": {"this_property": ["Our DFT code, r²SCAN single point with density of states (8 atoms, 13×13×13 k-mesh, 23×23×23 k-mesh for the density of states): 59 s on 16 vCPUs (AMD EPYC)."]}}